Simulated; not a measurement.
{"formula": "Na2MgSnBr6", "space_group": "R3", "property": "spin–orbit splittings at the band edges", "method": {"name": "r²SCAN with spin–orbit coupling", "program": "dft", "known_error": "In our tests on 11 semiconductors with no atom heavier than tellurium, r²SCAN's split-off energies were typically 5% under the measured ones (in Carrier and Wei, arXiv:cond-mat/0403409), while its gaps are usually too narrow, and its spin splittings have had only one test against measurement (Sakano et al., arXiv:1205.3005)."}, "notes": ["The bands, and so the gap, were made self-consistent with spin–orbit coupling, with no atom moved.", "Coordinates of k are in the reciprocal axes of the conventional cell.", "The remaining notes are on the crystal's structure and ground state.", "The gap of a halide in r²SCAN+rVV10 is typically 25 to 35% too narrow, by our tests."], "values": {"r²SCAN_gap_without_the_coupling_eV": 3.48, "r²SCAN_gap_with_the_coupling_eV": 3.39, "valence_top_at": "near k = (0, 0.28, 1.26)", "conduction_bottom_at": "near k = (0.5, −0.03, 0.49)", "valence_spin_splitting_meV": 14, "conduction_spin_splitting_meV": 6, "conduction_spin_splitting_coefficient_α_eV_Å": 0.13}, "structure": {"cell": {"a": 7.197, "c": 19.461}, "sites": [["Na", "3a", 0, 0, 0], ["Na", "3a", 0, 0, 0.492], ["Mg", "3a", 0, 0, 0.6886], ["Sn", "3a", 0, 0, 0.1927], ["Br", "9b", 0.0092, 0.364, 0.4265], ["Br", "9b", 0.039, 0.6713, 0.2672]], "relaxed_in": "r²SCAN+rVV10", "starting_structure": "a calculated one from the Alexandria database"}, "ground_state": {"method": "r²SCAN+rVV10", "program": "dft", "energy_above_hull_meV_per_atom": 46, "magnetic_order": "none"}, "notes_on_the_results": {"notes": ["Without the coupling, neither edge is a threefold level that lies clear of the other bands, so no split-off energy is given.", "Spins at the valence edge: the band's two branches lie 14 meV apart. The edge is a valley away from the k-points at which time reversal makes them meet, so it has no linear coefficient. Of such points the band comes nearest to the edge at the zone-boundary point k = (0, 0.5, 1), 23 meV lower, near which its branches part by 2αk, with α of 0.10 eV Å roughly along [2 1 1], 0.06 roughly along [3 3 −1], and under 0.05 at right angles to both.", "Spins at the conduction edge: the band's two branches lie 6.2 meV apart. The edge lies 0.028 Å⁻¹ from the zone-boundary point k = (0.5, 0, 0.5), where time reversal makes them meet, and 1.7 meV lower than the band there. Near that point they part by 2αk, with a linear coefficient α of 0.13 eV Å roughly along [0 1 0], 0.05 roughly along [1 2 2], and next to nothing at right angles to both. The spins mix Rashba's pattern with Dresselhaus's. Their component along any one axis makes up at most 85% of their squared length, with each direction of k weighted by its splitting squared. The points that are equivalent to it, or nearly, have other axes, and over them all the share is 77%. Rashba's pattern makes up 28% of the spins' squared length, with the same weights."]}, "run_times": {"this_property": ["r²SCAN single point, 2 runs (10 atoms): 10 s (50 k-points) and 15 s (162 k-points) on 4 vCPUs (Intel Xeon).", "r²SCAN single point with band energies, 3 runs (10 atoms, 50 k-points): from 12 s (bands at 15 k-points) to 22 s (bands at 42 k-points) on 4 vCPUs (Intel Xeon), summing to 48 s.", "r²SCAN+SOC single point with band energies (10 atoms, 50 k-points, with a search for the band edges over many further k-points): 33 s on 16 vCPUs (Intel Xeon).", "Together these used 14 vCPU-minutes."]}}